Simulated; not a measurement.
{"formula": "ZrTiO4", "space_group": "P2/c", "property": "point defect", "of": {"defect": "interstitial H"}, "method": {"name": "DD-RSH-CAM supercell at one k-point, with the atoms held where r²SCAN left them after a search in PBEsol, and corrected for its size", "program": "Our DFT code for the hybrid's energies, with VASP 6.6.1 for the search and the defect's orbitals, our DFT code for the band gap and the permittivities, and pydefect 0.10.1 for the correction", "known_error": "Hydrogen's levels were 0.13 eV from measured ones on average in eight semiconductors, though in wide gaps it came out deep where a shallow state is also seen. Those checks against measurement, and any on this hybrid's levels in the notes, took its energies from VASP, and weren't repeated with our DFT code's, which are used here."}, "notes": ["Charges from +1 to −1 were calculated, in a supercell of 96 atoms whose images lie 10.4 Å apart. There, at one mean-value k-point, away from Γ, VASP relaxed twelve defect structures with PBEsol, and then, with r²SCAN, the best at each charge that the defect held. A relaxation stops, often at its first step in the second functional, once it is predicted to gain under 4 meV more in the first or 8 meV in the second, and that gain is counted. One that runs out of steps may have up to 50 meV left. The size correction (after Kumagai and Oba) uses a static permittivity of 20 to 43 by axis.", "Only its likeliest places were calculated, so a lower one may have been missed. Only the nearest neighbours are listed, so longer bonds may be left out.", "The remaining notes are on the crystal's structure and ground state.", "In a wide-gap oxide of Ti, V, Nb, Ta, Mo or W, the gap in r²SCAN is typically 0 to 15% below the measured edge of absorption, by our tests."], "caution": "Some of these results are doubtful; see the notes after them.", "values": {"host_band_gap_eV": 5.63, "stable_charges": [1, 0, -1], "transition_levels": [{"charges": "+1/0", "above_valence_band_eV": 4.38, "below_conduction_band_eV": 1.25}, {"charges": "0/-1", "above_valence_band_eV": 5.09, "below_conduction_band_eV": 0.54}]}, "structure": {"cell": {"a": 4.901, "b": 5.186, "c": 5.047, "beta": 97.34}, "sites": [["Zr", "2e", 0, 0.237, 0.25], ["Ti", "2f", 0.5, 0.6948, 0.25], ["O", "4g", 0.239, 0.0776, 0.5915], ["O", "4g", 0.2558, 0.4355, 0.9941]], "relaxed_in": "r²SCAN", "starting_structure": "a calculated one from the Alexandria database"}, "ground_state": {"method": "r²SCAN", "program": "our DFT code", "energy_above_hull_meV_per_atom": 5, "magnetic_order": "none"}, "notes_on_the_results": {"notes": ["VASP then ran DD-RSH-CAM on four of the defect's structures and on the perfect cell, with the atoms held. Those are the states that were stable in r²SCAN or might become so, and the hybrid hasn't tested any other charge. The valence-band top is the perfect cell's highest level, moved by r²SCAN's step from its k-point to the true top, and the gap of 5.6 eV is DD-RSH-CAM's by our DFT code. DD-RSH-CAM's share of exact exchange falls from 100% at short range to 18% at long range, which is the inverse of the crystal's electronic permittivity, and is half way between at 0.3 Å. Where a band edge is made of d levels whose shell isn't full, DD-RSH-CAM's gap can be far too wide: by 1 to 3 eV in the monoxides from MnO to NiO (Liu et al., 2020, J. Phys.: Condens. Matter 32, 015502). In our tests it is 0.7 eV too wide in TiO₂, whose shell is empty, and in LiCoO₂, whose cobalt has no moment, it is 6.5 eV where HSE06 gives 4.2. Our DFT code then ran each of VASP's DD-RSH-CAM supercells again, with its own PAW files, starting from VASP's spins, and sought no other spin. The hybrid's energies and forces, the potentials for its size corrections and the perfect cell's levels are all our DFT code's. VASP's runs give only the shapes and heights of the defect's orbitals, which decide whether a state counts, and the atoms' shares of the spin.", "As the Fermi level rises through the gap, the defect's charge goes from +1 to 0, then −1. (+1/0) lies 4.38 eV above the valence-band top and 1.25 eV below the conduction-band bottom. (0/−1) lies 5.09 eV above the valence-band top and 0.54 eV below the conduction-band bottom.", "Counting from the valence-band top, the study from r²SCAN's energies, in HSE06's gap of 4.7 eV, has (+1/−1) at 4.01 eV. That puts (+1/−1) 0.74 eV below HSE06's conduction-band bottom.", "At a charge of +1, it has 1 O at 1.00 Å. At a charge of 0, with one unpaired electron and 96% of the atoms' spin on one Ti, it has 1 O at 0.99 Å. At a charge of −1, it has 1 Ti at 1.87 Å, 1 Zr at 1.93 Å and 4 O at 2.10 to 2.25 Å.", "At a charge of 0, DD-RSH-CAM leaves a force of 1.0 eV/Å, net of any in the perfect cell, on an atom, so that state might gain up to some tenths of an eV by relaxing."]}, "run_times": {"this_property": ["Our DFT code, r²SCAN DFPT permittivity and Born charges with their ground state (12 atoms, 90 k-points, further k-points of its own for the field's response): 7 s on 16 vCPUs (AMD EPYC).", "Our DFT code, RPA@r²SCAN dielectric matrix at one q-point with its ground state (12 atoms, 4 k-points, 1,142 empty bands, 150 eV screening cutoff): 14 s on 16 vCPUs (AMD EPYC).", "Our DFT code, DD-RSH-CAM single point (12 atoms, 40 k-points): 31 s on 16 vCPUs (AMD EPYC).", "Our DFT code, DD-RSH-CAM's screened stand-in single point with band energies (12 atoms, 40 k-points, bands at 6 k-points): 56 s on 16 vCPUs (AMD EPYC).", "Our DFT code, r²SCAN single point (12 atoms, 90 k-points): 8 s on 4 vCPUs (AMD EPYC).", "Our DFT code, HSE06 single point with band energies (12 atoms, 40 k-points, bands at 6 k-points): 50 s on 16 vCPUs (AMD EPYC).", "Our DFT code, r²SCAN single point with band energies (12 atoms, 160 k-points, bands at 4 k-points): 12 s on 4 vCPUs (AMD EPYC).", "Our DFT code, r²SCAN DFPT Γ-point phonons, permittivity and Born charges with their ground state (12 atoms, 90 k-points, further k-points of its own for the field's response): 20 s on 16 vCPUs (AMD EPYC).", "pydefect, finite-size charge corrections, 19 runs: 2 to 5 s each on 4 vCPUs, summing to 62 s.", "Our DFT code, DD-RSH-CAM single point of a supercell, 5 runs (1 k-point): from 4.2 min (97 atoms) to 12 min (97 atoms, spin-polarised) on 4 vCPUs (Intel Xeon), summing to 37 min.", "Its runs, timed or not, include those on the perfect crystal, and the semilocal search for the defect's structures."]}}